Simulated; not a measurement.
{"formula": "SiC", "space_group": "F-43m", "property": "large polarons", "method": {"name": "r²SCAN, by Fröhlich's model and Feynman's solution of it, from the band masses, the Born charges and the vibrations at Γ", "program": "dft", "known_error": "In our tests on six simple semiconductors and halides, the electrons' coupling lay within 20% of the value that follows from measurements in five (listed by Devreese, arXiv:cond-mat/0004497) and was half of it in CuCl (whose measured phonon we took from memory), and holes, edges of d or f bands and compounds of Pb, Bi or Po weren't tested."}, "notes": ["Masses are in electron masses, at the polar phonons' energy from each band edge, and α is the Fröhlich coupling. The model leaves out short-range forces, which can trap a carrier whatever its α.", "The remaining notes are on the crystal's structure and ground state.", "The gap in r²SCAN is typically 20 to 30% too narrow, by our tests."], "caution": "The crystal's structure or ground state is in some doubt; see the notes after the results.", "structure": {"cell": {"a": 4.356}, "sites": [["Si", "4a", 0, 0, 0], ["C", "4c", 0.25, 0.25, 0.25]], "relaxed_in": "r²SCAN", "starting_structure": "a measured one from the Crystallography Open Database"}, "values": {"electron_frohlich_coupling": 0.304, "electron_polaron_binding_meV": 37, "electron_polaron_mass_m_e": 0.31, "hole_frohlich_coupling": 0.518, "hole_polaron_binding_meV": 63, "hole_polaron_mass_m_e": 0.85, "mean_longitudinal_polar_phonon_meV": 121}, "ground_state": {"method": "r²SCAN", "program": "dft", "energy_above_hull_meV_per_atom": 0, "magnetic_order": "none"}, "notes_on_the_results": {"notes": ["ε∞ is 6.52 and ε₀ is 9.80, and 1/ε∞ − 1/ε₀, as a mean over directions, is 0.0513. The longitudinal polar modes that screen most lie at about 121 meV.", "Electrons, at X: the conductivity mass is 0.30, and α uses ⟨√m⟩² = 0.31. Summed over the polar modes, α is 0.30, and with a mean phonon of 121 meV the length √(ħ/2mω) is 10.0 Å. The polaron is bound by 37.0 meV, and its mass is 0.31.", "Holes, at Γ: the conductivity mass is 0.77, and α uses ⟨√m⟩² = 0.91, over 3 bands. Summed over the polar modes, α is 0.52, and with a mean phonon of 121 meV the length √(ħ/2mω) is 5.9 Å. That is only a few atomic spacings, so the model's values are rough. The polaron is bound by 63.3 meV, and its mass is 0.85. With the band's anisotropy, the coupling is taken to add to the polaron's mass as α = 0.61 would in a round band. By direction and band, the masses run from about 0.20 to 5.5 or more, so one mass stands for them only roughly.", "The remaining notes are on the crystal's structure and ground state.", "One structure of this formula that might lie lower, SiC (space group R3m, with 98 atoms in its primitive cell), went uncalculated, so the energy above the hull may be too low."]}, "run_times": {"this_property": ["r²SCAN DFPT Γ-point phonons, permittivity and Born charges with their ground state (2 atoms, 432 k-points, 576-point k-mesh for the field's response in a reduced basis): 23 s on 4 vCPUs (Intel Xeon).", "r²SCAN single point with band energies, 2 runs (2 atoms, 432 k-points): 2 s (bands at 56 k-points) and 2 s (bands at 49 k-points) on 4 vCPUs (AMD EPYC).", "Together these used 1.8 vCPU-minutes."]}}